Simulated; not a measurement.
{"fragment": "CH2C(CH)CH2", "formula": "C4H5", "face": "RuAl(100)", "about": "Part of a network of reactions for the thermal atomic layer deposition of RuAl on itself. The slab was cut from the crystal at rev-vdW-DF2's lattice (a = 2.993 Å), and is 8.8 Å thick, with its lowest 57% of atoms held and Al outermost. In rev-vdW-DF2 it had the lowest surface energy of 8 endings of 5 low-index faces that aren't polar, each in its smallest cell, at chemical potentials midway between those of the film's equilibria with its two neighbouring solids. In rev-vdW-DF2's tests of this slab with Cl, CO and an adatom, a finer k-mesh than the energies' moved an energy of adsorption by up to 0.02 eV (0.9%), a wider cell (where the site was the same) by 0.02 eV (0.9%), and more held layers by 0.02 eV (1.2%), where the percentages are of those energies' mean size.", "method": "Plane-wave PAW DFT. rev-vdW-DF2 made the structures and vibrations, from starts that learned potentials proposed, and r²SCAN+rVV10, optB88-vdW and RPBE are single points on those structures. optB88-vdW is close kin to rev-vdW-DF2, so their agreement shows little, and RPBE has no dispersion, so it binds large fragments too weakly. A star marks what is adsorbed. Each fragment is alone in its cell on a clean face, where a film that grows is crowded and rough. Energies are electronic, with no zero-point energy unless they say so. The slab is Al48Ru36, with its lowest 48 atoms held, in a cell of 1.07 nm² by 25 Å, with a dipole correction. Its k-mesh is 2×2 shifted for structures and 3×3 for energies, which are extrapolated from a Gaussian smearing of 0.2 eV. Each energy had a search for lower electronic states. rev-vdW-DF2's also tested for a magnet, and the other methods have spin only where it found one. Free molecules and solids were relaxed in rev-vdW-DF2 too, in cells and meshes of their own, and each method has one cutoff for them and the slab. Atoms count as bonded within 1.22 times the sum of their covalent radii plus 0.1 Å, and hollows of different stacking aren't told apart. Wavenumbers are with the slab held still, so by the reduced mass the stretch of a bond to one of its atoms is too low, by up to about half where that atom is much the lighter.", "search": "The learned potential PET-MAD relaxed 112 starts, which were made by docking it at random sites. It then tried 64 changes to the lowest. Another learned potential relaxed 144 more starts. DFT relaxed 2 of the proposed structures.", "known_errors": ["Against 9 binding energies of H, O and small molecules on Ru, Rh and Ir, derived from measurements, the mean absolute error was 0.33 eV (29% of the mean size) in rev-vdW-DF2, 0.49 (43%) in r²SCAN+rVV10, 0.33 (29%) in optB88-vdW and 0.29 (25%) in RPBE. In rev-vdW-DF2, all of them were too strong. RPBE's error is mostly that of NH₃ and two alkanes, which it binds too weakly or not at all. In rev-vdW-DF2, 7 differences between them of over 0.2 eV (0.61 on average) were 25% off, and 100% had the right sign. So rev-vdW-DF2 missed our pass mark (0.2 eV and 25%, with differences under 50% off and 85% right in sign). Trends between faces are barely tested. No measured case had a halogen, a precursor or a large ligand, or was on Mo or a compound.", "A random 75 early fragments were searched again, about three times as hard and from another seed. In rev-vdW-DF2 that found a state over 0.1 eV lower (3% of a mean formation energy) in 6 of them, by at most 0.8 eV. The larger ones among them had had about 50 to 65 starts on PET-MAD, where later ones have 112."], "first_starts_that_became_something_else_on_PET-MAD": {"cyclo[C(CH2)CH2CH]*": 3, "cyclo[C(CH)CH2CH2]*": 2}, "formation_energy_eV": {"reaction": "4 CH4(g) → CH2C(CH)CH2* + 5.5 H2(g)", "rev-vdW-DF2": 3.5, "r²SCAN+rVV10": 4.19, "optB88-vdW": 3.36, "RPBE": 4.64, "range": "1.28 eV, 33% of their mean size (0.83 eV without RPBE)", "signs": "agree"}, "in_rev-vdW-DF2": {"bonded": "C to 2 Al; C to 1 Al (×2)", "bonds_to_the_slab_Å": {"C1–Al(s)": [2.07, 2.07], "C4–Al(s)": [2.14], "C7–Al(s)": [2.14]}, "own_bonds_Å": {"C1–H2": 1.11, "C1–C3": 1.49, "C3–C4": 1.43, "C4–H5": 1.1, "C4–H6": 1.1, "C3–C7": 1.43, "C7–H8": 1.1, "C7–H9": 1.1}, "bader_charge_e": -2.2, "bader_charges_e": {"C1": -1.21, "H2": 0.02, "C3": -0.0, "C4": -0.5, "H5": -0.0, "H6": 0.01, "C7": -0.51, "H8": -0.0, "H9": 0.01}, "work_function_eV": {"clean": 3.36, "with_it": 3.69}, "largest_move_of_a_slab_atom_Å": 0.21, "wavenumbers_cm-1": "135 169 216 305 333 381 397 478 550 621 689 750 785 864 894 993 996 1017 1271 1282 1429 1430 2938 2972 2980 3053 3055", "structure_Å": "C1 0.00 0.00 1.64; H2 -0.66 0.41 2.44; C3 1.15 -0.77 2.17; C4 1.07 -2.20 2.26; H5 1.87 -2.71 2.81; H6 0.06 -2.60 2.47; C7 2.44 -0.15 2.26; H8 3.22 -0.70 2.81; H9 2.43 0.92 2.47; Al(s) 0.40 1.39 0.17; Al(s) -1.13 -0.91 0.16; Al(s) 1.27 -2.67 0.19; Al(s) 2.95 -0.15 0.18"}, "run_times": ["a search for a fragment's poses with the learned potential PET-MAD (93 atoms): 343 s on 16 vCPUs (AMD EPYC).", "relaxations with a learned potential, and not DFT (93 atoms): 19 s on one shared H100.", "rev-vdW-DF2 relaxation of a slab, 3 runs (84 to 93 atoms): 28 to 209 s each on 16 vCPUs (AMD EPYC).", "rev-vdW-DF2 single point on a slab, with a search for lower electronic states, 3 runs (84 to 93 atoms): 19 to 282 s each on 16 vCPUs (AMD EPYC).", "r²SCAN+rVV10 single point on a slab, with a search for lower electronic states, 2 runs (84 to 93 atoms): 89 to 240 s each on 16 vCPUs (AMD EPYC).", "optB88-vdW single point on a slab, with a search for lower electronic states, 2 runs (84 to 93 atoms): 42 to 58 s each on 16 vCPUs (AMD EPYC).", "RPBE single point on a slab, with a search for lower electronic states, 2 runs (84 to 93 atoms): 21 to 63 s each on 16 vCPUs (AMD EPYC).", "rev-vdW-DF2 force constants of an adsorbate by finite differences in the DFT code, 2 runs (93 atoms): 481 to 491 s each on 16 vCPUs (AMD EPYC)."]}